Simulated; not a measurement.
{"formula": "Mg2(SeO3)F2", "space_group": "Pnma", "property": "shifts of the vibrations at Γ with pressure", "method": {"name": "harmonic modes at Γ, from force constants by perturbation theory in r²SCAN, in cells with 2% less and more volume, with the shape and atoms relaxed", "program": "The DFT code, with our own scripts for the modes and their slopes", "known_error": "In our tests on 14 insulators without moments, half of 62 measured slopes, all under 10 cm⁻¹ per GPa, were met within 0.4, and nine in ten within 1.1."}, "notes": ["A Grüneisen parameter is −d ln ν/d ln V, and a slope is that times the frequency over the bulk modulus, both at zero pressure and 0 K.", "In our tests, two codes' Grüneisen parameters differed by up to 0.15 for lines above 170 cm⁻¹, and mostly by up to 0.4 for those from 90 to 150, and none under 90 was compared. For a line near 90 cm⁻¹ that pressure softens fast, they were −5.9 and −4.4.", "Polar modes are taken at their transverse frequencies.", "The remaining notes are on the crystal's structure and ground state.", "The gap in r²SCAN is typically 20 to 30% too narrow, by our tests."], "structure": {"cell": {"a": 7.156, "b": 10.107, "c": 5.193}, "sites": [["Mg", "8d", 0.0938, 0.0629, 0.2469], ["Se", "4c", 0.3193, 0.25, 0.8477], ["O", "4c", 0.163, 0.25, 0.1027], ["O", "8d", 0.0407, 0.621, 0.4273], ["F", "8d", 0.159, 0.5417, 0.9251]], "relaxed_in": "r²SCAN", "starting_structure": "a guess, made by putting other elements into another crystal's structure, and relaxing or resizing it with learned potentials"}, "values": {"highest_mode_slope_cm-1_per_GPa": 4.6, "highest_mode_gruneisen_parameter": 0.41, "least_gruneisen_parameter_of_modes_from_50_cm-1": 0.1, "modes": [{"frequency_cm-1": 99, "symmetry": "Au", "allowed_in": "neither Raman nor infrared", "gruneisen_parameter": 1.4, "slope_cm-1_per_GPa": 1.8, "kinetic_energy_and_motion": "Se 33%, Mg 31%, F 19%"}, {"frequency_cm-1": 117, "symmetry": "Ag", "allowed_in": "Raman", "gruneisen_parameter": 0.6, "slope_cm-1_per_GPa": 1.0, "kinetic_energy_and_motion": "Se 74%, O 22%; shifts SeO₃ groups"}, {"frequency_cm-1": 118, "symmetry": "B1u", "allowed_in": "infrared", "gruneisen_parameter": 0.6, "slope_cm-1_per_GPa": 1.0, "kinetic_energy_and_motion": "Se 42%, O 39%, F 16%; shifts SeO₃ groups"}, {"frequency_cm-1": 122, "symmetry": "B2u", "allowed_in": "infrared", "gruneisen_parameter": 0.7, "slope_cm-1_per_GPa": 1.2, "kinetic_energy_and_motion": "Mg 49%, F 37%"}, {"frequency_cm-1": 131, "symmetry": "B2g", "allowed_in": "Raman", "gruneisen_parameter": 1.2, "slope_cm-1_per_GPa": 2.0, "kinetic_energy_and_motion": "Se 68%, O 28%; shifts SeO₃ groups"}, {"frequency_cm-1": 137, "symmetry": "B2g", "allowed_in": "Raman", "gruneisen_parameter": 0.7, "slope_cm-1_per_GPa": 1.3, "kinetic_energy_and_motion": "Se 49%, O 36%; shifts SeO₃ groups"}, {"frequency_cm-1": 138, "symmetry": "B3u", "allowed_in": "infrared", "gruneisen_parameter": 0.6, "slope_cm-1_per_GPa": 1.0, "kinetic_energy_and_motion": "Se 45%, O 38%"}, {"frequency_cm-1": 146, "symmetry": "Ag", "allowed_in": "Raman", "gruneisen_parameter": 1.1, "slope_cm-1_per_GPa": 2.1, "kinetic_energy_and_motion": "Se 53%, O 39%; shifts SeO₃ groups"}, {"frequency_cm-1": 153, "symmetry": "B3g", "allowed_in": "Raman", "gruneisen_parameter": 0.5, "slope_cm-1_per_GPa": 1.0, "kinetic_energy_and_motion": "Se 47%, O 26%, F 16%"}, {"frequency_cm-1": 155, "symmetry": "B3u", "allowed_in": "infrared", "gruneisen_parameter": 0.9, "slope_cm-1_per_GPa": 1.7, "kinetic_energy_and_motion": "Se 33%, O 33%, Mg 18%"}, {"frequency_cm-1": 159, "symmetry": "Au", "allowed_in": "neither Raman nor infrared", "gruneisen_parameter": 1.1, "slope_cm-1_per_GPa": 2.2, "kinetic_energy_and_motion": "F 37%, Se 31%, O 20%"}, {"frequency_cm-1": 169, "symmetry": "B3g", "allowed_in": "Raman", "gruneisen_parameter": 0.6, "slope_cm-1_per_GPa": 1.4, "kinetic_energy_and_motion": "F 51%, O 23%, Mg 18%"}, {"frequency_cm-1": 176, "symmetry": "B1u", "allowed_in": "infrared", "gruneisen_parameter": 1.17, "slope_cm-1_per_GPa": 2.7, "kinetic_energy_and_motion": "Se 35%, F 31%, O 24%"}, {"frequency_cm-1": 178, "symmetry": "B1g", "allowed_in": "Raman", "gruneisen_parameter": 0.79, "slope_cm-1_per_GPa": 1.8, "kinetic_energy_and_motion": "F 53%, O 30%"}, {"frequency_cm-1": 180, "symmetry": "B2u", "allowed_in": "infrared", "gruneisen_parameter": 0.81, "slope_cm-1_per_GPa": 1.9, "kinetic_energy_and_motion": "O 40%, F 29%, Mg 24%"}, {"frequency_cm-1": 189, "symmetry": "Au", "allowed_in": "neither Raman nor infrared", "gruneisen_parameter": 0.46, "slope_cm-1_per_GPa": 1.1, "kinetic_energy_and_motion": "O 60%, Mg 31%"}, {"frequency_cm-1": 193, "symmetry": "B3u", "allowed_in": "infrared", "gruneisen_parameter": 1.42, "slope_cm-1_per_GPa": 3.6, "kinetic_energy_and_motion": "F 71%, Mg 22%"}, {"frequency_cm-1": 199, "symmetry": "B1g", "allowed_in": "Raman", "gruneisen_parameter": 1.02, "slope_cm-1_per_GPa": 2.6, "kinetic_energy_and_motion": "Se 77%, O 19%; shifts SeO₃ groups"}, {"frequency_cm-1": 200, "symmetry": "Ag", "allowed_in": "Raman", "gruneisen_parameter": 0.68, "slope_cm-1_per_GPa": 1.8, "kinetic_energy_and_motion": "F 63%, O 18%"}, {"frequency_cm-1": 204, "symmetry": "B2g", "allowed_in": "Raman", "gruneisen_parameter": 0.8, "slope_cm-1_per_GPa": 2.1, "kinetic_energy_and_motion": "F 68%, O 23%"}, {"frequency_cm-1": 209, "symmetry": "B3u", "allowed_in": "infrared", "gruneisen_parameter": 0.35, "slope_cm-1_per_GPa": 1.0, "kinetic_energy_and_motion": "Mg 36%, O 26%, Se 19%"}, {"frequency_cm-1": 218, "symmetry": "Au", "allowed_in": "neither Raman nor infrared", "gruneisen_parameter": 0.81, "slope_cm-1_per_GPa": 2.3, "kinetic_energy_and_motion": "F 62%, Mg 21%"}, {"frequency_cm-1": 220, "symmetry": "Ag", "allowed_in": "Raman", "gruneisen_parameter": 0.78, "slope_cm-1_per_GPa": 2.2, "kinetic_energy_and_motion": "O 56%, F 29%"}, {"frequency_cm-1": 223, "symmetry": "B2u", "allowed_in": "infrared", "gruneisen_parameter": 0.75, "slope_cm-1_per_GPa": 2.2, "kinetic_energy_and_motion": "F 55%, Se 23%"}, {"frequency_cm-1": 223, "symmetry": "B1g", "allowed_in": "Raman", "gruneisen_parameter": 0.82, "slope_cm-1_per_GPa": 2.4, "kinetic_energy_and_motion": "F 53%, Mg 34%"}, {"frequency_cm-1": 238, "symmetry": "B2g", "allowed_in": "Raman", "gruneisen_parameter": 1.01, "slope_cm-1_per_GPa": 3.1, "kinetic_energy_and_motion": "O 42%, Mg 26%, Se 19%"}, {"frequency_cm-1": 238, "symmetry": "B3g", "allowed_in": "Raman", "gruneisen_parameter": 0.89, "slope_cm-1_per_GPa": 2.8, "kinetic_energy_and_motion": "O 44%, Mg 36%, Se 17%"}, {"frequency_cm-1": 239, "symmetry": "Ag", "allowed_in": "Raman", "gruneisen_parameter": 0.75, "slope_cm-1_per_GPa": 2.4, "kinetic_energy_and_motion": "Mg 54%, F 36%"}, {"frequency_cm-1": 243, "symmetry": "B1u", "allowed_in": "infrared", "gruneisen_parameter": 0.83, "slope_cm-1_per_GPa": 2.6, "kinetic_energy_and_motion": "F 56%, Mg 23%"}, {"frequency_cm-1": 253, "symmetry": "B1g", "allowed_in": "Raman", "gruneisen_parameter": 0.55, "slope_cm-1_per_GPa": 1.8, "kinetic_energy_and_motion": "Mg 71%, O 16%"}, {"frequency_cm-1": 262, "symmetry": "B3g", "allowed_in": "Raman", "gruneisen_parameter": 0.74, "slope_cm-1_per_GPa": 2.5, "kinetic_energy_and_motion": "F 53%, Mg 22%, O 22%"}, {"frequency_cm-1": 272, "symmetry": "B1u", "allowed_in": "infrared", "gruneisen_parameter": 0.91, "slope_cm-1_per_GPa": 3.2, "kinetic_energy_and_motion": "O 53%, F 25%"}, {"frequency_cm-1": 278, "symmetry": "B2g", "allowed_in": "Raman", "gruneisen_parameter": 0.96, "slope_cm-1_per_GPa": 3.5, "kinetic_energy_and_motion": "F 51%, Mg 24%, O 19%"}, {"frequency_cm-1": 278, "symmetry": "B1g", "allowed_in": "Raman", "gruneisen_parameter": 1.42, "slope_cm-1_per_GPa": 5.2, "kinetic_energy_and_motion": "F 66%, O 26%"}, {"frequency_cm-1": 281, "symmetry": "B2u", "allowed_in": "infrared", "gruneisen_parameter": 1.02, "slope_cm-1_per_GPa": 3.7, "kinetic_energy_and_motion": "O 66%, Mg 29%; turns SeO₃ groups"}, {"frequency_cm-1": 287, "symmetry": "Au", "allowed_in": "neither Raman nor infrared", "gruneisen_parameter": 1.52, "slope_cm-1_per_GPa": 5.7, "kinetic_energy_and_motion": "F 43%, Mg 36%, O 21%"}, {"frequency_cm-1": 292, "symmetry": "B1u", "allowed_in": "infrared", "gruneisen_parameter": 1.29, "slope_cm-1_per_GPa": 4.9, "kinetic_energy_and_motion": "Mg 67%, O 21%"}, {"frequency_cm-1": 293, "symmetry": "Ag", "allowed_in": "Raman", "gruneisen_parameter": 1.27, "slope_cm-1_per_GPa": 4.9, "kinetic_energy_and_motion": "F 68%, Mg 27%"}, {"frequency_cm-1": 299, "symmetry": "B1g", "allowed_in": "Raman", "gruneisen_parameter": 1.08, "slope_cm-1_per_GPa": 4.2, "kinetic_energy_and_motion": "Mg 56%, O 37%"}, {"frequency_cm-1": 307, "symmetry": "B2u", "allowed_in": "infrared", "gruneisen_parameter": 0.79, "slope_cm-1_per_GPa": 3.2, "kinetic_energy_and_motion": "Mg 52%, F 32%"}, {"frequency_cm-1": 311, "symmetry": "B3u", "allowed_in": "infrared", "gruneisen_parameter": 0.66, "slope_cm-1_per_GPa": 2.7, "kinetic_energy_and_motion": "O 34%, F 30%, Se 18%"}, {"frequency_cm-1": 314, "symmetry": "Ag", "allowed_in": "Raman", "gruneisen_parameter": 1.46, "slope_cm-1_per_GPa": 6.0, "kinetic_energy_and_motion": "Mg 87%; stretches Mg–O"}, {"frequency_cm-1": 318, "symmetry": "B3g", "allowed_in": "Raman", "gruneisen_parameter": 0.79, "slope_cm-1_per_GPa": 3.3, "kinetic_energy_and_motion": "O 49%, F 45%"}, {"frequency_cm-1": 319, "symmetry": "B2g", "allowed_in": "Raman", "gruneisen_parameter": 1.08, "slope_cm-1_per_GPa": 4.5, "kinetic_energy_and_motion": "Mg 48%, O 26%, F 20%"}, {"frequency_cm-1": 329, "symmetry": "B1u", "allowed_in": "infrared", "gruneisen_parameter": 1.86, "slope_cm-1_per_GPa": 8.0, "kinetic_energy_and_motion": "F 82%; stretches Mg–F"}, {"frequency_cm-1": 330, "symmetry": "B1g", "allowed_in": "Raman", "gruneisen_parameter": 0.9, "slope_cm-1_per_GPa": 3.9, "kinetic_energy_and_motion": "Mg 51%, O 44%; stretches Mg–O"}, {"frequency_cm-1": 340, "symmetry": "Au", "allowed_in": "neither Raman nor infrared", "gruneisen_parameter": 1.5, "slope_cm-1_per_GPa": 6.7, "kinetic_energy_and_motion": "O 53%, F 34%"}, {"frequency_cm-1": 345, "symmetry": "B3u", "allowed_in": "infrared", "gruneisen_parameter": 1.18, "slope_cm-1_per_GPa": 5.3, "kinetic_energy_and_motion": "Mg 55%, F 28%"}, {"frequency_cm-1": 352, "symmetry": "B3g", "allowed_in": "Raman", "gruneisen_parameter": 1.4, "slope_cm-1_per_GPa": 6.5, "kinetic_energy_and_motion": "Mg 79%; stretches Mg–O"}, {"frequency_cm-1": 358, "symmetry": "B3g", "allowed_in": "Raman", "gruneisen_parameter": 1.71, "slope_cm-1_per_GPa": 8.0, "kinetic_energy_and_motion": "F 49%, O 29%, Mg 21%; stretches Mg–F"}, {"frequency_cm-1": 358, "symmetry": "Au", "allowed_in": "neither Raman nor infrared", "gruneisen_parameter": 1.23, "slope_cm-1_per_GPa": 5.8, "kinetic_energy_and_motion": "F 41%, Mg 41%, O 17%; stretches Mg–F"}, {"frequency_cm-1": 363, "symmetry": "B2g", "allowed_in": "Raman", "gruneisen_parameter": 1.55, "slope_cm-1_per_GPa": 7.3, "kinetic_energy_and_motion": "Mg 52%, F 34%; stretches Mg–F"}, {"frequency_cm-1": 364, "symmetry": "Ag", "allowed_in": "Raman", "gruneisen_parameter": 0.83, "slope_cm-1_per_GPa": 4.0, "kinetic_energy_and_motion": "Mg 56%, O 26%"}, {"frequency_cm-1": 377, "symmetry": "B1u", "allowed_in": "infrared", "gruneisen_parameter": 1.18, "slope_cm-1_per_GPa": 5.8, "kinetic_energy_and_motion": "Mg 53%, O 22%, F 22%; stretches Mg–F"}, {"frequency_cm-1": 378, "symmetry": "B2u", "allowed_in": "infrared", "gruneisen_parameter": 1.53, "slope_cm-1_per_GPa": 7.6, "kinetic_energy_and_motion": "F 47%, Mg 44%; stretches Mg–F"}, {"frequency_cm-1": 379, "symmetry": "Au", "allowed_in": "neither Raman nor infrared", "gruneisen_parameter": 1.89, "slope_cm-1_per_GPa": 9.3, "kinetic_energy_and_motion": "Mg 56%, F 41%; stretches Mg–F"}, {"frequency_cm-1": 384, "symmetry": "B1u", "allowed_in": "infrared", "gruneisen_parameter": 1.66, "slope_cm-1_per_GPa": 8.3, "kinetic_energy_and_motion": "Mg 44%, F 31%, O 22%; stretches Mg–F"}, {"frequency_cm-1": 386, "symmetry": "B3u", "allowed_in": "infrared", "gruneisen_parameter": 1.74, "slope_cm-1_per_GPa": 8.8, "kinetic_energy_and_motion": "F 44%, O 30%, Mg 25%; stretches Mg–F"}, {"frequency_cm-1": 393, "symmetry": "B1g", "allowed_in": "Raman", "gruneisen_parameter": 1.36, "slope_cm-1_per_GPa": 7.0, "kinetic_energy_and_motion": "O 42%, Mg 35%, F 22%; stretches Mg–O and Mg–F"}, {"frequency_cm-1": 404, "symmetry": "Ag", "allowed_in": "Raman", "gruneisen_parameter": 0.84, "slope_cm-1_per_GPa": 4.4, "kinetic_energy_and_motion": "O 52%, Mg 30%; bends SeO₃ groups"}, {"frequency_cm-1": 405, "symmetry": "B2u", "allowed_in": "infrared", "gruneisen_parameter": 1.78, "slope_cm-1_per_GPa": 9.4, "kinetic_energy_and_motion": "Mg 42%, F 28%, O 28%; stretches Mg–F and Mg–O"}, {"frequency_cm-1": 412, "symmetry": "B2g", "allowed_in": "Raman", "gruneisen_parameter": 0.65, "slope_cm-1_per_GPa": 3.5, "kinetic_energy_and_motion": "O 46%, Mg 28%, F 22%"}, {"frequency_cm-1": 412, "symmetry": "B2u", "allowed_in": "infrared", "gruneisen_parameter": 1.99, "slope_cm-1_per_GPa": 10.7, "kinetic_energy_and_motion": "F 38%, O 37%, Mg 23%; stretches Mg–F and Mg–O"}, {"frequency_cm-1": 416, "symmetry": "B3g", "allowed_in": "Raman", "gruneisen_parameter": 1.08, "slope_cm-1_per_GPa": 5.9, "kinetic_energy_and_motion": "Mg 85%; stretches Mg–F and Mg–O"}, {"frequency_cm-1": 420, "symmetry": "B3u", "allowed_in": "infrared", "gruneisen_parameter": 1.34, "slope_cm-1_per_GPa": 7.3, "kinetic_energy_and_motion": "F 43%, O 39%, Mg 16%; stretches Mg–F"}, {"frequency_cm-1": 423, "symmetry": "B2g", "allowed_in": "Raman", "gruneisen_parameter": 0.78, "slope_cm-1_per_GPa": 4.3, "kinetic_energy_and_motion": "Mg 78%"}, {"frequency_cm-1": 446, "symmetry": "Au", "allowed_in": "neither Raman nor infrared", "gruneisen_parameter": 1.25, "slope_cm-1_per_GPa": 7.3, "kinetic_energy_and_motion": "O 48%, Mg 40%; stretches Mg–O"}, {"frequency_cm-1": 447, "symmetry": "B3g", "allowed_in": "Raman", "gruneisen_parameter": 1.36, "slope_cm-1_per_GPa": 7.9, "kinetic_energy_and_motion": "F 46%, O 39%; stretches Mg–F and Mg–O"}, {"frequency_cm-1": 448, "symmetry": "B3u", "allowed_in": "infrared", "gruneisen_parameter": 0.74, "slope_cm-1_per_GPa": 4.3, "kinetic_energy_and_motion": "Mg 54%, O 24%, F 20%"}, {"frequency_cm-1": 451, "symmetry": "B1u", "allowed_in": "infrared", "gruneisen_parameter": 0.54, "slope_cm-1_per_GPa": 3.2, "kinetic_energy_and_motion": "Mg 49%, O 31%"}, {"frequency_cm-1": 457, "symmetry": "B2g", "allowed_in": "Raman", "gruneisen_parameter": 1.12, "slope_cm-1_per_GPa": 6.7, "kinetic_energy_and_motion": "F 56%, Mg 29%; stretches Mg–F"}, {"frequency_cm-1": 463, "symmetry": "B1g", "allowed_in": "Raman", "gruneisen_parameter": 1.86, "slope_cm-1_per_GPa": 11.2, "kinetic_energy_and_motion": "F 79%, Mg 18%; stretches Mg–F"}, {"frequency_cm-1": 464, "symmetry": "Ag", "allowed_in": "Raman", "gruneisen_parameter": 1.68, "slope_cm-1_per_GPa": 10.2, "kinetic_energy_and_motion": "F 73%, Mg 17%; stretches Mg–F"}, {"frequency_cm-1": 486, "symmetry": "B2u", "allowed_in": "infrared", "gruneisen_parameter": 0.91, "slope_cm-1_per_GPa": 5.8, "kinetic_energy_and_motion": "O 88%; bends SeO₃ groups"}, {"frequency_cm-1": 498, "symmetry": "B3g", "allowed_in": "Raman", "gruneisen_parameter": 1.09, "slope_cm-1_per_GPa": 7.1, "kinetic_energy_and_motion": "O 58%, F 32%; stretches Mg–O and Mg–F"}, {"frequency_cm-1": 500, "symmetry": "Au", "allowed_in": "neither Raman nor infrared", "gruneisen_parameter": 0.94, "slope_cm-1_per_GPa": 6.1, "kinetic_energy_and_motion": "O 71%, Mg 20%; bends SeO₃ groups"}, {"frequency_cm-1": 500, "symmetry": "B1g", "allowed_in": "Raman", "gruneisen_parameter": 1.14, "slope_cm-1_per_GPa": 7.4, "kinetic_energy_and_motion": "O 87%; bends SeO₃ groups"}, {"frequency_cm-1": 503, "symmetry": "Ag", "allowed_in": "Raman", "gruneisen_parameter": 0.65, "slope_cm-1_per_GPa": 4.2, "kinetic_energy_and_motion": "O 87%; bends SeO₃ groups"}, {"frequency_cm-1": 518, "symmetry": "B2g", "allowed_in": "Raman", "gruneisen_parameter": 0.77, "slope_cm-1_per_GPa": 5.2, "kinetic_energy_and_motion": "O 76%; bends SeO₃ groups"}, {"frequency_cm-1": 524, "symmetry": "B1u", "allowed_in": "infrared", "gruneisen_parameter": 0.78, "slope_cm-1_per_GPa": 5.3, "kinetic_energy_and_motion": "O 80%; bends SeO₃ groups"}, {"frequency_cm-1": 533, "symmetry": "B3u", "allowed_in": "infrared", "gruneisen_parameter": 0.71, "slope_cm-1_per_GPa": 4.9, "kinetic_energy_and_motion": "O 67%, Mg 19%; bends SeO₃ groups"}, {"frequency_cm-1": 688, "symmetry": "B3u", "allowed_in": "infrared", "gruneisen_parameter": 0.12, "slope_cm-1_per_GPa": 1.1, "kinetic_energy_and_motion": "O 82%, Se 16%; stretches Se–O antisymmetrically"}, {"frequency_cm-1": 690, "symmetry": "Ag", "allowed_in": "Raman", "gruneisen_parameter": 0.1, "slope_cm-1_per_GPa": 0.9, "kinetic_energy_and_motion": "O 83%, Se 16%; stretches Se–O antisymmetrically"}, {"frequency_cm-1": 711, "symmetry": "B1u", "allowed_in": "infrared", "gruneisen_parameter": 0.15, "slope_cm-1_per_GPa": 1.4, "kinetic_energy_and_motion": "O 82%, Se 17%; stretches Se–O antisymmetrically"}, {"frequency_cm-1": 727, "symmetry": "B2g", "allowed_in": "Raman", "gruneisen_parameter": 0.16, "slope_cm-1_per_GPa": 1.6, "kinetic_energy_and_motion": "O 82%; stretches Se–O"}, {"frequency_cm-1": 739, "symmetry": "Au", "allowed_in": "neither Raman nor infrared", "gruneisen_parameter": 0.42, "slope_cm-1_per_GPa": 4.0, "kinetic_energy_and_motion": "O 81%, Se 19%; stretches Se–O antisymmetrically"}, {"frequency_cm-1": 751, "symmetry": "B2u", "allowed_in": "infrared", "gruneisen_parameter": 0.46, "slope_cm-1_per_GPa": 4.5, "kinetic_energy_and_motion": "O 81%, Se 18%; stretches Se–O antisymmetrically"}, {"frequency_cm-1": 816, "symmetry": "B3g", "allowed_in": "Raman", "gruneisen_parameter": 0.38, "slope_cm-1_per_GPa": 4.0, "kinetic_energy_and_motion": "O 84%; stretches Se–O antisymmetrically"}, {"frequency_cm-1": 837, "symmetry": "B3u", "allowed_in": "infrared", "gruneisen_parameter": 0.38, "slope_cm-1_per_GPa": 4.1, "kinetic_energy_and_motion": "O 88%; stretches Se–O symmetrically"}, {"frequency_cm-1": 839, "symmetry": "B1u", "allowed_in": "infrared", "gruneisen_parameter": 0.38, "slope_cm-1_per_GPa": 4.2, "kinetic_energy_and_motion": "O 88%; stretches Se–O symmetrically"}, {"frequency_cm-1": 854, "symmetry": "Ag", "allowed_in": "Raman", "gruneisen_parameter": 0.38, "slope_cm-1_per_GPa": 4.2, "kinetic_energy_and_motion": "O 91%; stretches Se–O symmetrically"}, {"frequency_cm-1": 859, "symmetry": "B1g", "allowed_in": "Raman", "gruneisen_parameter": 0.4, "slope_cm-1_per_GPa": 4.4, "kinetic_energy_and_motion": "O 84%, Se 15%; stretches Se–O antisymmetrically"}, {"frequency_cm-1": 867, "symmetry": "B2g", "allowed_in": "Raman", "gruneisen_parameter": 0.41, "slope_cm-1_per_GPa": 4.6, "kinetic_energy_and_motion": "O 88%; stretches Se–O"}], "bulk_modulus_GPa": 77, "percent_change_of_axes_for_1_percent_of_volume": {"a": 0.33, "b": 0.22, "c": 0.45}}, "ground_state": {"method": "r²SCAN", "program": "dft", "energy_above_hull_meV_per_atom": 0, "magnetic_order": "none"}, "notes_on_the_results": {"notes": ["A separate calculation of its harmonic spectrum, by frozen waves, found no imaginary mode at its own wavevectors."]}, "run_times": {"this_property": ["r²SCAN relaxation in a fixed cell, 6 runs (32 atoms, 108 k-points): from 16 s (2 steps) to 33 s (5 steps) on 16 vCPUs (AMD EPYC), summing to 2.5 min.", "r²SCAN DFPT Γ-point phonons with their ground state, 3 runs (32 atoms, 36 k-points): 62 s to 2.0 min each on 16 vCPUs (Intel Xeon), summing to 4.7 min.", "Together these used 1.9 vCPU-hours."]}}